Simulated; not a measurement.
{"formula": "YMgScS4", "space_group": "Imma", "property": "dielectric response", "method": {"name": "r²SCAN perturbation theory, at 0 K", "program": "dft", "known_error": "In our tests against measurements, in r²SCAN, electronic permittivities over 5, in transition metals' compounds, were typically 16% too high (12 crystals), and static ones under 20 in those compounds were 13% off (10, mostly measured at room temperature)."}, "notes": ["The indices and the reflectance, at normal incidence, hold well below the gap and above the vibrations, and the polarisability is by Clausius and Mossotti's relation. A single permittivity is a mean over directions, and the single index and the reflectance follow from the mean electronic permittivity. The principal indices are listed lowest first, and the birefringence is their spread.", "Tensors have x along a and y in the plane of a and b, and a Born tensor is that of the atom at its site's listed position, with a row for each direction of the field. An element's sites are numbered in the structure's order.", "The listed frequencies are harmonic, at Γ and transverse, with each degenerate set given once. Stability away from Γ wasn't calculated.", "The remaining notes are on the crystal's structure and ground state.", "The gap in r²SCAN is typically 20 to 30% too narrow, by our tests."], "caution": "Some of these results are doubtful; see the notes after them.", "structure": {"cell": {"a": 7.642, "b": 7.774, "c": 10.908}, "sites": [["Y", "4a", 0, 0, 0], ["Mg", "4e", 0, 0.25, 0.6256], ["Sc", "4c", 0.25, 0.25, 0.25], ["S", "8h", 0, 0.0197, 0.2496], ["S", "8i", 0.246, 0.25, 0.0124]], "relaxed_in": "r²SCAN", "starting_structure": "a calculated one from the Alexandria database"}, "values": {"static_permittivity": 13.1, "electronic_permittivity": 5.33, "ionic_permittivity": 7.77, "refractive_index": 2.31, "principal_refractive_indices": [2.283, 2.309, 2.335], "birefringence": 0.053, "reflectance_below_the_gap": 0.157, "electronic_polarisability_Å3_per_formula_unit": 22.9, "static_permittivity_tensor": [[14.3, 0, 0], [0, 12.2, 0], [0, 0, 12.9]], "electronic_permittivity_tensor": [[5.45, 0, 0], [0, 5.21, 0], [0, 0, 5.33]], "born_charges_e": [{"site": "Y", "mean": 3.55, "tensor": [[3.0, 0, 0], [0, 4.11, 1.18], [0, 1.26, 3.54]]}, {"site": "Mg", "mean": 2.42, "tensor": [[2.28, 0, 0], [0, 2.55, 0], [0, 0, 2.43]]}, {"site": "Sc", "mean": 3.52, "tensor": [[4.36, 0, 0.79], [0, 2.65, 0], [0.74, 0, 3.55]]}, {"site": "S1", "mean": -2.38, "tensor": [[-2.49, 0, 0], [0, -2.46, 0.03], [0, 0.06, -2.2]]}, {"site": "S2", "mean": -2.36, "tensor": [[-2.33, 0, 0.04], [0, -2.2, 0], [0, 0, -2.56]]}], "infrared_active_frequencies_cm-1": [72, 87, 118, 128, 131, 140, 203, 211, 218, 224, 226, 254, 269, 278, 283, 287, 314, 314, 325, 340], "permittivity_that_each_adds": [0.0, 0.0, 0.0, 0.01, 0.07, 0.13, 2.26, 1.73, 1.68, 0.02, 0.14, 0.05, 0.2, 0.13, 0.07, 0.1, 0.36, 0.28, 0.42, 0.12], "other_optical_frequencies_cm-1": [71, 142, 175, 183, 184, 189, 205, 210, 211, 217, 218, 255, 268, 268, 272, 313, 319, 335, 350], "highest_polar_longitudinal_frequency_cm-1": 396}, "ground_state": {"method": "r²SCAN", "program": "dft", "energy_above_hull_meV_per_atom": 16, "magnetic_order": "none"}, "notes_on_the_results": {"notes": ["The k-mesh may be coarse for the vibrations. It wasn't refined further, since a small error in their forces would change the static permittivity by under 4%.", "Of the 7.77 that the ions add to the mean permittivity, 2.26 comes from the vibration at 203 cm⁻¹ (kinetic energy 51% Sc and 44% S), 1.73 from that at 211 cm⁻¹ (56% S, 33% Y and 10% Sc) and 1.68 from that at 218 cm⁻¹ (60% S and 28% Y). The lowest vibration that adds 0.1 or more is at 140 cm⁻¹ (45% S, 27% Sc and 24% Mg), and adds 0.13. The polar vibrations' mean frequency, weighted by what each adds and taken over inverse squares, is 221 cm⁻¹.", "The lowest optical vibration's kinetic energy is 61% Y, 28% S and 12% Sc, and the highest one's 91% S.", "The structure's symmetry forbids piezoelectricity."]}, "run_times": {"this_property": ["r²SCAN DFPT Γ-point phonons, permittivity and Born charges with their ground state (14 atoms, 48 k-points, further k-points of its own for the field's response): 44 s on 16 vCPUs (Intel Xeon)."]}}